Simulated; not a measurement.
{"formula": "La12Co6Sb", "space_group": "Im-3", "property": "Bader charges", "method": {"name": "r²SCAN, with Bader's analysis of the density", "program": "our DFT code", "known_error": "In our tests on over 100 crystals, our DFT code's and VASP's mean charges of an element differed by 0.01 e in the median, and by about 0.3 e at most, in perchlorates, where our DFT code's match a calculation with all the electrons."}, "notes": ["A Bader charge is not an oxidation state: in a salt it's usually smaller, and in an alloy it also counts how the atoms share the space.", "Our own script averages the atoms' charges, and gives any maximum of the density on a bond between two like atoms of a non-metal or metalloid to those atoms.", "Electrons between the atoms, as in an electride, count as an atom's unless the density has a maximum there.", "The values leave out spin–orbit coupling.", "The remaining notes are on the crystal's structure and ground state.", "r²SCAN puts the magnetic metals Cr, Fe and Co too low in energy beside many of their compounds, so one that has been made can seem unstable, most of all where that element is among its competing phases.", "r²SCAN can give a metal moments that are too large, or that the real one lacks, and can choose the wrong order."], "caution": "The crystal's structure or ground state is in some doubt; see the notes after the results.", "structure": {"cell": {"a": 10.201}, "sites": [["La", "24g", 0, 0.1929, 0.3117], ["Co", "12e", 0.1114, 0, 0.5], ["Sb", "2a", 0, 0, 0]], "relaxed_in": "r²SCAN", "starting_structure": "a calculated one from the Alexandria database"}, "values": {"mean_charges_e": {"La": 0.88, "Co": -1.36, "Sb": -1.81}, "mean_basin_volumes_Å3": {"La": 28.2, "Co": 22.7, "Sb": 48.8}, "electrons_outside_the_atoms_per_formula_unit": 0.61}, "ground_state": {"method": "r²SCAN", "program": "our DFT code", "energy_above_hull_meV_per_atom": 75, "magnetic_order": "ferrimagnetic"}, "notes_on_the_results": {"notes": ["The density has maxima away from the nuclei, whose 0.61 electrons per formula unit belong to no atom.", "The remaining notes are on the crystal's structure and ground state.", "A non-collinear magnetic order, of which none was calculated, is likely to be lower."]}, "run_times": {"this_property": ["Our DFT code, r²SCAN single point with Bader charges (19 atoms, 6×6×6 k-mesh, spin-polarised): 2.9 min on 16 vCPUs (AMD EPYC)."]}}